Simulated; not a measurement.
{"formula": "YbBeH4", "space_group": "C2/c", "property": "optical response and colour of a metal", "method": {"name": "r²SCAN", "program": "dft", "known_error": "In our tests on 21 metals, its reflectance near 633 nm missed the measured one by 4 percentage points in the median, but by 19 to 28 in copper, TiN and AuAl₂, and in an earlier test by 38 in VN."}, "notes": ["The spectrum is that of independent particles, without local fields or spin–orbit coupling. The free electrons' damping isn't calculated, but taken as 0.1 eV. The transitions between bands are smeared by 0.1 eV, and their lifetimes, which would smooth peaks and dips, are left out.", "A reflectance is a flat surface's at normal incidence, and the colour is that of its mirror reflection in daylight. They and ε are means over polarisations. The film is free-standing and has that mean ε, and the sunlight is AM1.5G. The sphere is far smaller than the wavelength, and a value for a range is a mean over photon energy.", "Correlation, which makes the electrons of a narrow f band heavier, is left out, so the real plasma energies are probably lower. r²SCAN misplaces the f levels of Yb, so the transitions from or to them are unreliable.", "The remaining notes are on the crystal's structure and ground state.", "r²SCAN binds trivalent Yb too weakly, by about 0.6 eV for each Yb atom beyond its usual error, and divalent YbCl₂ by 0.4, in our tests against measurement."], "caution": "The crystal's structure or ground state is in some doubt; see the notes after the results.", "structure": {"cell": {"a": 4.092, "b": 11.081, "c": 4.744, "beta": 98.64}, "sites": [["Yb", "4e", 0, 0.133, 0.25], ["Be", "4e", 0, 0.3965, 0.25], ["H", "8f", 0.0297, 0.3167, 0.0098], ["H", "8f", 0.22, 0.0363, 0.6397]], "relaxed_in": "r²SCAN", "starting_structure": "a guess, made by putting other elements into another crystal's structure, and relaxing or resizing it with learned potentials"}, "values": {"unscreened_plasma_energy_of_free_electrons_eV": null, "polarisation_of_plasmon_and_onset": "none, as they are those of the mean ε", "lowest_plasmon_eV": null, "interband_onset_eV": null, "reflectance_percent": {"450 nm": 13, "550 nm": 18, "633 nm": 16, "650 nm": 16}, "permittivity_at_633_nm": {"ε1": 3.9, "ε2": 2.8}, "interband_ε2": {"0.5 eV": 10, "0.75 eV": 12, "1 eV": 7.4, "1.25 eV": 5.0, "1.5 eV": 4.0, "2 eV": 2.8, "3 eV": 2.0, "5 eV": 2.7}, "colour_CIELAB": {"L*": 49, "a*": -5, "b*": 8, "C*": 9}, "sunlight_absorbed_by_an_opaque_piece_percent": 78, "daylight_through_a_10_nm_film_percent": 71, "width_of_hyperbolic_range_eV": 0.0, "absorption_of_a_small_sphere_in_water_um2_per_um3": {"400 to 700 nm": 13, "700 to 1350 nm": 10}, "mean_interband_ε2_from_800_to_2500_nm": 7.7}, "ground_state": {"method": "r²SCAN", "program": "dft", "energy_above_hull_meV_per_atom": 0, "magnetic_order": "none"}, "notes_on_the_results": {"notes": ["In this method it is a semimetal, whose few free carriers depend on how the Fermi level is smeared. Their plasma energy comes out about 0.6 eV (0.8 nearly perpendicular to the ab plane, 0.5 at 8° from a and 0.5 along b), which is too rough to count as a value, and the plasmon gets none either.", "Up to 8 eV, the mean ε₂ of the transitions between bands has a local peak of 12 at 0.6 eV. It is already over 1 at 0.3 eV, the lowest energy that is looked at, so no onset is given.", "At 633 nm, depending on the polarisation, the reflectance runs from 16 to 18%, a contrast of 2 points.", "Between 0.5 and 5 eV, a small sphere of it in water absorbs with its most prominent peak at 2.60 eV, where its cross-section for each volume is 16 μm² per μm³ and ε is 2.6 + 2.9i for the polarisation that absorbs most. The sphere's plasmon needs ε₁ near −3.5 and a small ε₂.", "From 0.93 eV to 1.21 eV, ε₁ is negative for one polarisation and positive for another. But to count as hyperbolic it has to be larger in size than ε₂ in both, and no such range is 0.05 eV wide. Within that stretch it comes nearest at 1.04 eV, where ε is −0.35 + 9.3i perpendicular to the ab plane and 3.9 + 5.3i along a.", "The remaining notes are on the crystal's structure and ground state.", "r²SCAN puts ytterbium's filled 4f states too high, which often closes a gap. In that functional the crystal's electrons nearly fill whole bands, so the real one may well be a semiconductor.", "Spin–orbit coupling takes the ground state's density of states at the Fermi level from 0.10 to 1.21 per eV per atom. So large a change may come from a sharp peak, and is then unreliable."]}, "run_times": {"this_property": ["r²SCAN single point with independent-particle optics (12 atoms, 648 k-points, 324-point k-mesh for the optics, 79 bands, k·p interpolation between the k-points): 18 s on 16 vCPUs (AMD EPYC)."]}}